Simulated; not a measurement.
{"formula": "HfMn2", "space_group": "P6_3/mmc", "property": "magnetocrystalline anisotropy and orbital moments", "method": {"name": "r²SCAN with spin–orbit coupling, in the projected form, by second variation, summed by tetrahedra, without the spins' canting", "program": "dft", "known_error": "On 20 ferromagnetic metals in our tests, given their measured structures and orders, it had the measured easy direction for 16 and the anisotropy constant within a factor of two for 10, but another order can reverse its sign. r²SCAN has no unique form for spins that can tilt. On 60 random magnets with small cells, in the DFT code but with smearing, older PAW data and coarser k-meshes, the spin–orbit part in its multicollinear form, which we trust less, differed from the projected form's by a median of 21%, and had the other sign for 6."}, "notes": ["With so heavy an element, second variation can be a third off a self-consistent result.", "The anisotropy is for 0 K, and includes the dipolar energy. We haven't tested the orbital moments against measurements.", "The remaining notes are on the crystal's structure and ground state.", "A non-collinear magnetic order, of which none was calculated, may be lower.", "r²SCAN can give a metal moments that are too large, or that the real one lacks, and can choose the wrong order.", "r²SCAN's large moments on Mn made several metals' volumes over 5% too large in our tests."], "caution": "The crystal's structure or ground state is in some doubt; see the notes after the results.", "values": {"anisotropy_constant_MJ_per_m3": 1.1, "anisotropy_energy_meV_per_magnetic_atom": 0.16, "easy_axis": "c", "hard_axis": "[120]", "direction_is_clear_of_the_k_point_error": true, "orbital_moments_μB": {"spins along c": {"Hf": -0.014, "Mn1": -0.019, "Mn2": -0.01}, "spins along a": {"Hf": -0.031, "Mn1": -0.01, "Mn2": -0.008}}}, "structure": {"cell": {"a": 5.154, "c": 8.262}, "sites": [["Hf", "4f", "1/3", "2/3", 0.0681], ["Mn", "2a", 0, 0, 0], ["Mn", "6h", 0.8289, 0.6578, 0.25]], "relaxed_in": "r²SCAN", "starting_structure": "a measured one from the Crystallography Open Database"}, "ground_state": {"method": "r²SCAN", "program": "dft", "energy_above_hull_meV_per_atom": 0, "magnetic_order": "antiferromagnetic"}, "notes_on_the_results": {"notes": ["In the calculated order, spins are opposed in 2/3 of the Mn2–Mn2 pairs at 2.51 Å and in all of the Mn1–Mn2 pairs at 2.57 Å. An element's sites are numbered as they come in the structure. The real crystal's pattern can be another.", "Spin–orbit coupling is added to the collinear state by second variation. In r²SCAN the spin moments within atomic spheres are Hf ±0.23; Mn1 ±3.20; Mn2 ±3.11 and ±2.99 μB.", "The easiest direction is c. Spins along a cost 0.162 meV per magnetic atom more, and along [120], the hardest, 0.232. The barrier between the first two is K = 1.10 MJ/m³, to within about 0.04 from the k-points and how they are summed. The order has less symmetry than the crystal, and this is for the domain whose spins are reversed by the shortest step along [110] and kept by that along a.", "In meV per magnetic atom, the energy along a less that along c is made of +0.253 from spin–orbit coupling in second variation with smearing, −0.009 from removing the smearing and −0.082 from the dipolar fields between the atoms (without a sample's shape). Half the change in each element's spin–orbit energy is Hf +0.246, Mn −0.030. That splits what two elements cause together equally between them, and would add up to the first part if second order were exact.", "Orbital moments are means over a site's atoms, projected on orthogonalised (Löwdin) atomic orbitals, in second variation, and positive where parallel to the atom's spin.", "The dipolar part is summed over the spin density of the run without spin–orbit coupling. It leaves out each atom's field on itself, taking an atom to be all the points that lie nearest to it. With touching spheres as the atoms, it would be −0.079 meV per magnetic atom, in place of −0.082.", "In its projected form, r²SCAN sees the spin density only along the direction that is being tested, so a tilt of the spins away from that direction has no exchange field. Symmetry lets the spins cant when they lie along some of these directions. The projected form leaves out the energy of that canting, which can exceed the whole anisotropy, and reverse its sign.", "The finest k-mesh has 864 points. The directions' energies are summed on it by tetrahedra, which have no smearing but converge more slowly with the k-mesh. The density, the spin and orbital moments and the elements' shares have a Gaussian smearing of 0.1 eV. The PAW data and the cutoff, of 528 eV, are the defaults of the DFT code.", "The remaining notes are on the crystal's structure and ground state.", "Its volume ends 7% larger than in the measured structure from which it began, which is beyond the usual error.", "In its magnetic order, a distortion strains the crystal by up to 1.3% and shifts atoms by up to 0.06 Å, which is averaged out in the structure that is given."]}, "run_times": {"this_property": ["r²SCAN single point (24 atoms, 108 k-points, spin-polarised): 81 s on 8 vCPUs (Intel Xeon).", "NumPy and SciPy, dipolar sum over the spin density: 11 s on 8 vCPUs (Intel Xeon).", "r²SCAN single point with force-theorem magnetic anisotropy, continued from the converged state (24 atoms, 108 k-points, 864-point k-mesh for the non-self-consistent bands, spin-polarised): 15 min on 8 vCPUs (Intel Xeon).", "Together these used 2.2 vCPU-hours."]}}